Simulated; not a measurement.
{"formula": "Ag2ZnGeS4", "space_group": "I-4", "property": "Pockels effect", "method": {"name": "r²SCAN perturbation theory for χ⁽²⁾, the Raman tensors, the Born charges and the vibrations at Γ, in a clamped cell at 0 K and at low optical frequency", "program": "The DFT code, with our own scripts for combining those by Veithen, Gonze and Ghosez's formula", "known_error": "In our tests on three crystals whose gaps in r²SCAN are under 1.5 eV, CdSe's r was 0.9 times the measured one, GaAs's 1.4 times, and CuCl's had the wrong sign."}, "notes": ["r is in Voigt's notation, with x, y and z along a, b and c. Symmetry gives the entries that aren't listed, and all change sign in the inverted crystal.", "Each largest value is over all polarisations of the light and directions of the field. The field's sense, which isn't given, is the one that makes r positive, and its parts' signs follow that.", "A field E changes the refractive index n by −n³rE/2.", "The remaining notes are on the crystal's structure and ground state.", "r²SCAN puts Cu's and Ag's filled d levels too high, so such a compound's gap is typically 0.6 to 1.1 eV too narrow, and can close."], "values": {"largest_r_pm_per_V": 3.82, "largest_n3r_pm_per_V": 63.0, "largest_n3r_over_the_permittivity_along_the_field_pm_per_V": 6.84, "of_the_largest_r": {"light_polarised": "at θ = 54° from z and φ = 44° from x", "field": "at θ = 57° from z and φ = 50° from x", "electrons_part_pm_per_V": 2.25, "ions_part_pm_per_V": 1.57, "clamped_permittivity_along_the_field": 9.21, "vibrations_that_give_most": [{"frequency_cm-1": 287, "part_pm_per_V": 0.68, "kinetic_energy": "70% on S and 20% on Zn"}, {"frequency_cm-1": 220, "part_pm_per_V": 0.46, "kinetic_energy": "83% on S and 13% on Ag"}, {"frequency_cm-1": 216, "part_pm_per_V": 0.45, "kinetic_energy": "73% on S and 22% on Ge"}]}, "r_pm_per_V": {"r41": -3.35, "r63": -3.19, "r51": 0.2, "r13": -0.15}, "electrons_parts_pm_per_V": {"r41": -1.98, "r63": -1.89, "r51": -0.07, "r13": -0.07}, "ions_parts_pm_per_V": {"r41": -1.37, "r63": -1.3, "r51": 0.27, "r13": -0.09}, "refractive_indices_for_light_polarised": {"across c": 2.564, "along c": 2.511}}, "structure": {"cell": {"a": 5.744, "c": 10.411}, "sites": [["Ag", "2a", 0, 0, 0], ["Ag", "2c", 0, 0.5, 0.25], ["Zn", "2b", 0, 0, 0.5], ["Ge", "2d", 0, 0.5, 0.75], ["S", "8g", 0.2101, 0.2598, 0.6275]], "relaxed_in": "r²SCAN", "starting_structure": "a calculated one from the Materials Project"}, "ground_state": {"method": "r²SCAN", "program": "dft", "energy_above_hull_meV_per_atom": 0, "magnetic_order": "none"}, "notes_on_the_results": {"notes": ["The electrons' response keeps r²SCAN's own gap, which is about 1.5 eV on its k-mesh, though a mesh can miss the band edges. The cell is clamped, as above its acoustic resonances, so the part that a piezoelectric strain adds is left out.", "The product n³r is largest for about the same light and field as r.", "The ratio of n³r to the clamped permittivity along the field is largest for about the same light and field as r."]}, "run_times": {"this_property": ["r²SCAN DFPT Raman tensors and χ⁽²⁾ with their ground state (8 atoms, 4×4×4 k-mesh, 8×8×8 k-mesh for the field's response in a reduced basis): 12 min on 16 vCPUs (AMD EPYC).", "r²SCAN DFPT Γ-point phonons, permittivity and Born charges with their ground state (8 atoms, 128 k-points, 128-point k-mesh for the field's response in a reduced basis): 2.5 min on 16 vCPUs (AMD EPYC).", "Together these used 3.7 vCPU-hours."]}}